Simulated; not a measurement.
{"formula": "BaCoSbO5", "space_group": "C2/c", "property": "refractive index and optical absorption", "method": {"name": "r²SCAN+U by independent particles, moved to HSE06's gap, without excitons, local fields, phonons or spin–orbit coupling", "program": "dft", "known_error": "We have no test on magnets, and in our tests on 54 other crystals with direct gaps over 1.2 eV, it missed the refractive index measured below the gap by 3% on average."}, "notes": ["In a magnet one shift for all transitions is crude, and those within an ion's own shell, which colour many such crystals, are missing. If p, d or f levels of Sb form a band edge, spin–orbit coupling mixes them, which can brighten a weak or forbidden transition, though not one that parity forbids, and can shrink the spread between polarisations.", "The onsets share the error of HSE06's gap. In our tests on 44 magnetic insulators of 3d metals, HSE06 missed the measured gap, mostly an edge of absorption, by 0.7 eV on average, and was usually too wide.", "The remaining notes are on the crystal's structure and ground state.", "In our tests on oxides, the gap in r²SCAN with a U missed measured ones by 0.5 eV on average, and was about as often too wide as too narrow.", "r²SCAN+U can choose the wrong magnetic order, or give one to a crystal that really has none."], "values": {"refractive_index_at_long_wavelengths": 1.99, "electronic_permittivity": 3.96, "refractive_index_at_589_nm": 2.07, "refractive_index_at_589_nm_by_polarisation": {"at 19° from c": 1.97, "at 40° from a": 2.11, "along b": 2.13}, "birefringence_at_long_wavelengths": 0.134, "birefringence_at_589_nm": 0.163, "abbe_number": 14, "onset_of_direct_absorption_at_1_per_μm_eV": 3.18, "onset_above_band_gap_eV": 0.24, "onset_of_direct_absorption_at_10_per_μm_eV": 3.55, "direct_absorption_at_589_nm_per_μm": 0, "efficiency_of_an_ideal_solar_cell_0.5_μm_thick_by_direct_absorption_percent": 3.1}, "structure": {"cell": {"a": 6.879, "b": 9.625, "c": 7.419, "beta": 111.55}, "sites": [["Ba", "4e", 0, 0.3358, 0.25], ["Co", "4e", 0, 0.6866, 0.25], ["Sb", "4a", 0, 0, 0], ["O", "4e", 0, 0.0643, 0.25], ["O", "8f", 0.088, 0.1909, 0.5964], ["O", "8f", 0.1975, 0.4331, 0.9192]], "relaxed_in": "r²SCAN+U (U = 2.3 eV on Co)", "starting_structure": "a calculated one from the Alexandria database"}, "ground_state": {"method": "r²SCAN+U", "program": "dft", "energy_above_hull_meV_per_atom": 75, "magnetic_order": "antiferromagnetic"}, "notes_on_the_results": {"notes": ["Every transition is moved up by 1.40 eV, which makes the least direct gap 3.02 eV, as in HSE06. The band gap in HSE06 is 2.94 eV, and without phonons nothing is absorbed between the two.", "The transition across r²SCAN+U's least direct gap is weak: its Kane energy 2|p|²/m is 0.01 eV, as a mean over polarisations. No transition at that point up to 3.0 eV higher has a mean Kane energy of 1 eV.", "Some polarisation reaches 1 per μm at 3.08 eV, and at 3.48 eV all of them do, a spread of 0.41 eV. The first polarisation lies along b and the last along c, 90° apart.", "Up to 10 eV, the mean ε₂, smoothed, has peaks of 2.6 at 3.7 eV, 2.3 at 4.3 eV and 2.3 at 6.8 eV.", "Sunlight (AM1.5G) offers 2.2 mA/cm² above the band gap of 2.94 eV, of which a film 500 nm thick on a mirror, with no reflection at its front, absorbs 1.3 by direct transitions. With only the radiative loss of a perfect absorber with that gap, a film's efficiency would be 3.1%."]}, "run_times": {"this_property": ["HSE06 single point with band energies (32 atoms, 20 k-points, bands at 7 k-points, spin-polarised): 2.1 min on 16 vCPUs (AMD EPYC).", "r²SCAN+U single point with independent-particle optics, 2 runs (32 atoms, 90 k-points, spin-polarised): 74 s (1 k-point for the optics, 86 empty bands) and 63 min (137 empty bands) on 16 vCPUs (AMD EPYC).", "Together these used 18 vCPU-hours."]}}